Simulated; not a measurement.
{"step": "RhCl3* → RhCl2* + Cl*", "covered_by": "C2H5*, 5 in the cell, or 4.9 a nm²", "face": "RhAl(110)", "about": "Part of a network of reactions for the thermal atomic layer deposition of RhAl on itself. The slab was cut from the crystal at rev-vdW-DF2's lattice (a = 2.990 Å), and is 6.4 Å thick, with its lowest 50% of atoms held and Al and Rh outermost. In rev-vdW-DF2 it had the lowest surface energy of 8 endings of 5 low-index faces that aren't polar, each in its smallest cell, at chemical potentials midway between those of the film's equilibria with its two neighbouring solids. In rev-vdW-DF2's tests of this slab with Cl, CO and an adatom, a finer k-mesh than the energies' moved an energy of adsorption by up to 0.04 eV (2.3%), a wider cell (where the site was the same) by 0.009 eV (0.5%), and more held layers by 0.06 eV (3.7%), where the percentages are of those energies' mean size.", "method": "Plane-wave PAW DFT in our DFT code. rev-vdW-DF2 made the structures and vibrations, from starts that learned potentials proposed, and r²SCAN+rVV10, optB88-vdW and RPBE are single points on those structures. optB88-vdW is close kin to rev-vdW-DF2, so their agreement shows little. RPBE has no dispersion, so it binds large fragments too weakly, to the slab and to each other. A star marks what is adsorbed. Energies are electronic, with no zero-point energy unless they say so. PET-MAD ran with D3 dispersion. The slab is Al32Rh32, with its lowest 32 atoms held, in a cell of 1.01 nm² by 22.5 Å, with a dipole correction. Its k-mesh is 2×2 shifted for structures and 3×3 for energies, which are extrapolated from a Gaussian smearing of 0.2 eV. Each energy had a search for lower electronic states. rev-vdW-DF2's also tested for a magnet, and the other methods have spin only where it found one. In a bond or a structure the slab's atoms are marked (s) and the layer's (l), and z is from the slab's highest atom under the layer alone. Atoms count as bonded within 1.22 times the sum of their covalent radii plus 0.1 Å, and hollows of different stacking aren't told apart. Wavenumbers are with the slab held still, so by the reduced mass the stretch of a bond to one of its atoms is too low, by up to about half where that atom is much the lighter. The layer is held still too, so the stretch of a heavy atom's bond to one of its light atoms can be several times too low. The layer's copies are spectators, and whatever the equation names is added to them. Every structure has that same count, which stay whole on the slab but are arranged anew, and its energy is taken against the layer alone, as its own search arranged it, which needn't be the lowest way. What is added can squeeze the spectators into the rest of a small cell, which can cost more than on a wide face at this coverage. Only a metal atom that is added, bare or in a complex, may bond to spectators, and not if one of its ligands is their like. Any other bond to one counts as another species, and so as another step. Whether such a layer would form, or last at a process's temperature, isn't tested here. Each reactant and product is at its lowest found, in a cell of its own with the whole layer. But RhCl3* was sought by landing the free molecule, so a lower form may lie behind a barrier. A path may pass through such a form, and the values still count from the given one.", "the_layer_alone_in_rev-vdW-DF2": {"copies_by_their_bonds": {"C to 1 Rh": 5}}, "search": "The learned potential PET-MAD began 18 scans and 40 guesses with the bonds half made, tried tops in 64 further arrangements of the spectators, and refined the lowest. DFT tried 3 of its lowest paths, and a lower one may exist. Moves between sites, of the spectators too, are taken to be faster than the step.", "known_errors": ["Against 15 barriers of small molecules on Ru, Rh, Ir and NiAl, derived from measurements (three are those of functionals that match molecular beams, one of them RPBE), the mean absolute error was 0.41 eV (46% of the mean size) in rev-vdW-DF2, 0.50 (55%) in r²SCAN+rVV10, 0.35 (39%) in optB88-vdW and 0.16 (18%) in RPBE. On average rev-vdW-DF2 put the 7 from the gas 0.56 eV (77%) too low, the 5 splittings on the surface 0.29 eV (31%) too low and the 3 recombinations 0.28 eV (22%) too high. In rev-vdW-DF2, 29 differences between them of over 0.2 eV (0.87 on average) were 58% off, and 86% had the right sign. So rev-vdW-DF2 missed our pass mark (0.2 eV and 25%, with differences under 50% off and 85% right in sign). RPBE met it. Trends between faces are barely tested. No measured case had a halogen, a precursor or a large ligand, or was on Mo or a silicide.", "In all 26 whole reactions that were checked against tabulated enthalpies (of metal halides, carbonyls and RuO₄), all four methods put the way from the gaseous precursor to the film too far uphill, by a mean 1.6 to 1.9 eV a molecule (47% to 57% of the mean size). Their spread doesn't show this error, and how it's shared among the steps is unknown.", "That check is of clean faces. Among spectators only two values were checked, water's binding among O on Ru and CO's barrier to burning among O on Rh (with 0.44 of a layer, against the measured 0.5), and the mean absolute error was 0.18 eV (20% of the mean size) in rev-vdW-DF2, 0.33 (37%) in r²SCAN+rVV10, 0.18 (21%) in optB88-vdW and 0.27 (30%) in RPBE. These are too few for a pass.", "A lower arrangement may exist. A fragment that is no step's reactant has seldom had such a start.", "Of 161 random states and tops on covered faces, a search twice as long from another seed found one lower by over 0.1 eV for 29 (18%), by 1.12 eV at most, and only a higher one for 25. It found one for 1 of the 2 that had none.", "In 14 random cases with no spin in the narrower cells, VASP's r²SCAN+rVV10 gave the saddles' heights over their two ends within 0.008 eV of this program's on average (1.0% of their mean size), and 0.04 eV at worst."], "outcome": "The top is a saddle that was converged on DFT's forces, with a negative curvature along its mode. DFT relaxations from its two sides gave the structures before and after it. Those could stop at 0.05 eV/Å, so either may be a shelf and no true minimum.", "top_above_the_reactants_eV": {"covered": {"rev-vdW-DF2": 0.43, "r²SCAN+rVV10": 0.14, "optB88-vdW": 0.35, "RPBE": 0.42, "range": "0.29 eV, 87% of their mean size (0.29 eV without RPBE)"}, "clean": {"rev-vdW-DF2": 0.08, "r²SCAN+rVV10": 0.24, "optB88-vdW": 0.06, "RPBE": 0.05}}, "top_above_the_free_molecule_eV": {"covered": {"rev-vdW-DF2": -2.93, "r²SCAN+rVV10": -3.43, "optB88-vdW": -2.95, "RPBE": -0.57, "range": "2.86 eV, 116% of their mean size (0.50 eV without RPBE)", "signs": "agree"}, "clean": {"rev-vdW-DF2": -4.56, "r²SCAN+rVV10": -4.73, "optB88-vdW": -4.54, "RPBE": -2.96}}, "rise_of_the_top_from_the_clean_face_eV": {"rev-vdW-DF2": 1.63, "r²SCAN+rVV10": 1.31, "optB88-vdW": 1.59, "RPBE": 2.39, "range": "1.08 eV, 62% of their mean size (0.32 eV without RPBE)", "signs": "agree"}, "entrance": "PET-MAD pressed the molecule through the layer onto the slab and lifted it off in several ways, and DFT relaxed only the highest point of the lowest one or two, with the height of its centre held and springs that keep its bonds from stretching far, which can raise it. A point whose layer then moved by over 0.8 Å is passed over, so the easiest way in may be lower. It lay 5.3 Å from the slab, and at -0.88 eV against the free molecule in rev-vdW-DF2. So no clear barrier over the gas was seen, but the potential may hide one further in. The layer moved by up to 0.4 Å in that relaxation, so a point further in may lie higher.", "rates": {"about": "By transition-state theory, at kT/h over the highest in free energy of the top and the two sides, with no tunnelling, diffusion or count of equivalent paths. Where two fragments meet, a constant is per site, and is to be multiplied by both coverages. The adsorbate's atoms vibrate harmonically on a rigid slab, with imaginary modes and those under 50 cm⁻¹ raised to that, which understates the entropy of what is loosely bound. They leave out the layer's own vibrations and the entropy of its arrangements. The products apart have no energy here, so no rise to them is counted.", "°C": [200, 300, 400], "forward": {"rev-vdW-DF2_zero_point_change_to_the_top_eV": -0.04, "rev-vdW-DF2_prefactor_over_the_top_at_300_°C_per_s": "2.1e+13", "log10_rate_constant_per_s": {"rev-vdW-DF2": [9.1, 9.9, 10.5], "r²SCAN+rVV10": [12.2, 12.5, 12.6], "optB88-vdW": [9.9, 10.6, 11.0], "RPBE": [9.2, 10.0, 10.5], "range": [3.1, 2.6, 2.1], "range_without_RPBE": [3.1, 2.6, 2.1]}}, "from_the_gas": {"about": "Of an ideal gas that is trapped at every collision, and then either leaves or takes this step, on 15 sites a nm². It assumes a free way to where the path begins, which may be a ready hole in the layer, so the real chance may be orders of magnitude lower.", "collisions_per_site_and_s_at_10_Pa": [5600.0, 5100.0, 4700.0], "log10_chance_per_collision_if_the_way_in_is_free": {"rev-vdW-DF2": [0.0, 0.0, 0.0], "r²SCAN+rVV10": [0.0, 0.0, 0.0], "optB88-vdW": [0.0, 0.0, 0.0], "RPBE": [-0.4, -1.1, -1.7], "range": [0.4, 1.1, 1.7], "range_without_RPBE": [0.0, 0.0, 0.0]}}}, "in_rev-vdW-DF2": {"apart": {"RhCl3*": "Rh to 1 Al and 2 Rh; Cl to 1 Al and 1 Rh; Cl to 2 Al and 1 Rh"}, "along_the_path": {"before": {"eV_against_the_top_on_the_structures_mesh": -0.24, "parting_Rh1–Cl4_Å": 2.38, "bonded": "Rh to 2 Al and 1 Rh; Cl to 1 Al and 1 Rh; Cl to 1 Al"}, "top": {"eV_against_the_top_on_the_structures_mesh": 0.0, "parting_Rh1–Cl4_Å": 2.81, "bonded": "Rh to 2 Al and 2 Rh; Cl to 1 Al and 1 Rh; Cl to 2 Al and 1 Rh"}, "after": {"eV_against_the_top_on_the_structures_mesh": -0.46, "parting_Rh1–Cl4_Å": 3.3, "bonded": "Rh to 2 Al and 2 Rh; Cl to 2 Al and 1 Rh (×2); Rh to a spectator's H"}}, "at_the_top": {"bonds_to_the_slab_Å": {"Rh1–Al(s)": [2.43, 2.46], "Rh1–Rh(s)": [2.74, 3.05], "Cl3–Al(s)": [2.46], "Cl3–Rh(s)": [2.6], "Cl4–Al(s)": [2.6, 2.69], "Cl4–Rh(s)": [2.8]}, "own_bonds_Å": {"Rh1–Cl2": 2.35, "Rh1–Cl3": 2.48, "Rh1–Cl4": 2.81}, "bader_charge_e": -1.99, "bader_charges_e": {"Rh1": -0.27, "Cl2": -0.54, "Cl3": -0.55, "Cl4": -0.64}, "work_function_eV": {"the_layer_alone": 4.35, "with_it": 5.22}, "moment_of_the_cell_μB": 0.6, "wavenumbers_cm-1": "115i 66 93 100 110 115 129 137 157 167 199 294", "to_the_nearest_spectators_Å": ["Rh1–H(l) 2.32", "Cl3–H(l) 2.52", "Cl2–H(l) 2.61"], "structure_Å": "Rh1 0.00 0.00 1.82; Cl2 -0.97 0.69 3.85; Cl3 1.94 1.54 2.06; Cl4 -1.35 -2.45 2.05; Al(s) 0.71 1.41 -0.07; Al(s) -1.02 -1.05 -0.11; Rh(s) -1.82 1.39 -0.20; Rh(s) 1.59 -1.16 -0.09; Rh(s) 3.30 1.36 -0.15; Al(s) -2.74 -3.46 -0.02; Rh(s) -0.12 -3.51 -0.23; H(l) 1.16 -1.10 3.50; H(l) 3.53 3.28 2.94; H(l) -3.06 0.95 2.33"}}, "notes": ["Past the top further bonds part, to give RhCl* + 2 Cl*, so the path doesn't end at the equation's products."], "doubts": ["Some of these results are doubtful; see the notes after them."], "notes_on_the_results": {"doubts": ["In rev-vdW-DF2 3 of 6 starts of RhCl3* on the clean face didn't stay as they were. The lowest of those became RhCl2* + Cl*, 0.70 eV below the given state, which may be short-lived.", "On PET-MAD 102 of 112 starts of RhCl3* on the clean face broke up, so it may split as it lands. Its state is only the lowest that stayed whole."]}, "run_times": ["a search for a fragment's layers with the learned potential PET-MAD (148 atoms): 6,263 s on 16 vCPUs (AMD EPYC).", "anneals by molecular dynamics, and relaxations with a learned potential, and not DFT (99 atoms): 83 s on one shared H100.", "relaxations with a learned potential, and not DFT (99 atoms): 1 s on one shared H100.", "rev-vdW-DF2 relaxation of a slab in our DFT code, 5 runs (99 atoms): 100 to 186 s each on 16 vCPUs (AMD EPYC, Intel Xeon).", "rev-vdW-DF2 single point on a slab in our DFT code, with a search for lower electronic states, 3 runs (99 atoms): 29 to 293 s each on 16 vCPUs (AMD EPYC, Intel Xeon).", "a search for a fragment's poses with the learned potential PET-MAD (68 atoms): 1,139 s on 16 vCPUs (Intel Xeon).", "a search for a step's saddles with the learned potential PET-MAD, 2 runs (68 to 103 atoms): 828 to 1,473 s each on 16 vCPUs (AMD EPYC).", "a search for a fragment's poses among spectators with the learned potential PET-MAD (103 atoms): 1,484 s on 16 vCPUs (Intel Xeon).", "rev-vdW-DF2 search for a saddle and its ends in our DFT code, with the learned potential PET-MAD choosing the steps (103 atoms): 1,969 s on 16 vCPUs (AMD EPYC).", "r²SCAN+rVV10 single point on a slab in our DFT code, with a search for lower electronic states (99 atoms): 82 s on 16 vCPUs (AMD EPYC).", "optB88-vdW single point on a slab in our DFT code, with a search for lower electronic states (99 atoms): 32 s on 16 vCPUs (AMD EPYC).", "RPBE single point on a slab in our DFT code, with a search for lower electronic states (99 atoms): 36 s on 16 vCPUs (AMD EPYC).", "rev-vdW-DF2 single point on a slab in our DFT code, with a search for lower electronic states (103 atoms): 169 s on 32 vCPUs (AMD EPYC).", "r²SCAN+rVV10 single point on a slab in our DFT code, with a search for lower electronic states (103 atoms): 195 s on 32 vCPUs (AMD EPYC).", "optB88-vdW single point on a slab in our DFT code, with a search for lower electronic states (103 atoms): 116 s on 32 vCPUs (AMD EPYC).", "RPBE single point on a slab in our DFT code, with a search for lower electronic states (103 atoms): 76 s on 32 vCPUs (AMD EPYC).", "rev-vdW-DF2 force constants of an adsorbate by finite differences in our DFT code (103 atoms): 574 s on 16 vCPUs (Intel Xeon)."]}